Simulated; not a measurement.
{"formula": "Ba2AcPuO6", "space_group": "P2_1/c", "property": "relaxed structure and formation energy", "method": {"name": "r²SCAN", "program": "dft", "known_error": "On compounds of Pa to Cm in our tests, with or without rVV10, it missed over 50 measured formation enthalpies by 0.07 to 0.08 eV per atom and 147 volumes by 2.2% on average."}, "notes": ["A learned potential took the relaxation's first steps, and DFT finished it. No distortion of lower symmetry was looked for, except any that an order of spins or orbitals brings, so the crystal may be unstable against one.", "The values with spin–orbit coupling rest on a further run, with no atom moved and the spins started along c. All the others leave it out. With Pa to Cm we haven't tested the coupling's effect on the formation energy against measurement, and it can differ much between functionals and between programs.", "The hull is built from a list of measured and predicted phases of these elements, in the same method. Most of those were relaxed by a learned potential and then loosely by DFT, which in a few left the potential's cell as it was.", "In our tests the cohesive energies of Th to Cm missed by up to 1 eV per atom.", "The density takes Pu's mass number as 244.", "A label such as O1 counts that element's sites, in the structure's order.", "The formation energy is relative to bcc Ba, fcc Ac, distorted δ-Pu (not its usual form, antiferromagnetic in r²SCAN, unlike the real metal) and O₂ molecules.", "A partly filled 5f shell has several states in r²SCAN, and a calculation can end in one that is up to 0.1 eV per atom above the lowest, with another gap and another ranking of the magnetic orders.", "The moments on plutonium are the spins alone, without the orbital moment, which opposes the spin and is usually as large or larger. The real moments on plutonium, and their order, may be quite different, or they may vanish.", "Actinium and plutonium have no stable isotopes, so this crystal is radioactive.", "Its gap is called direct or indirect in the zone of the magnetic cell, which is twice as large as the crystal's primitive cell and folds its bands. r²SCAN puts the filled 5f levels of plutonium too high and the empty ones too low, so the real gap may be much wider than r²SCAN's, as it was by 1.5 to 2 eV in our tests of three dioxides.", "r²SCAN can choose the wrong magnetic order, or give one to a crystal that really has none."], "structure": {"cell": {"a": 6.32, "b": 6.367, "c": 10.917, "beta": 124.94}, "sites": [["Ba", "4e", 0.2597, 0.0323, 0.7498], ["Ac", "2a", 0, 0, 0], ["Pu", "2d", 0.5, 0, 0.5], ["O", "4e", 0.1771, 0.0309, 0.2698], ["O", "4e", 0.279, 0.6955, 0.0472], ["O", "4e", 0.3612, 0.2297, 0.0537]], "relaxed_in": "r²SCAN", "before_relaxation": {"source": "a calculated one from the Alexandria database", "space_group": "P2_1/c", "cell": {"a": 6.355, "b": 6.413, "c": 10.987, "beta": 124.88}, "sites": [["Ba", "4e", 0.2599, 0.0328, 0.75], ["Ac", "2a", 0, 0, 0], ["Pu", "2d", 0.5, 0, 0.5], ["O", "4e", 0.1803, 0.0301, 0.2693], ["O", "4e", 0.2788, 0.6966, 0.0453], ["O", "4e", 0.3573, 0.2306, 0.0521]]}}, "values": {"formation_energy_eV_per_atom": -3.263, "energy_above_hull_meV_per_atom": 0, "cohesive_energy_eV_per_atom": 6.05, "band_gap_eV": 1.44, "gap_is_direct": true, "least_direct_gap_eV": 1.44, "density_g_per_cm3": 7.76, "volume_Å3_per_atom": 18.01, "magnetic_order": "antiferromagnetic", "kind_of_order_is_decided_in_this_method": true, "net_moment_μB_per_formula_unit": 0.0, "formation_energy_with_spin_orbit_eV_per_atom": -3.299, "band_gap_with_spin_orbit_eV": 1.4, "dimensions_of_bonding": 3, "is_polar": false, "nearest_neighbours_Å": {"Pu–O": 2.14, "Ac–O": 2.47, "Ba–O": 2.67}, "neighbours": {"Ba": "8 O at 2.67 to 3.25 Å [2 more O at 3.65 to 3.71 Å]", "Ac": "6 O (2 at 2.47, 2 at 2.48 and 2 at 2.49 Å) [AcO₆ octahedron, angles 87 to 93°]", "Pu": "6 O (2 at 2.14 and 4 at 2.16 Å) [PuO₆ octahedron]", "O1": "1 Pu at 2.16 Å, 1 Ac at 2.49 Å and 2 Ba at 2.67 and 2.86 Å", "O2": "1 Pu at 2.14 Å, 1 Ac at 2.47 Å and 3 Ba (1 at 2.71, 1 at 3.00 and 1 at 3.25 Å)", "O3": "1 Pu at 2.16 Å, 1 Ac at 2.48 Å and 3 Ba (1 at 2.69, 1 at 2.98 and 1 at 3.25 Å)"}, "shortest_distances_of_other_pairs_Å": {"Ba–Ac": 3.73, "Ba–Pu": 3.73}, "lowest_mixture_of_other_formulas": [{"formula": "Ba3PuO6", "space_group": "P2_1/c", "share_of_atoms": 0.5, "formation_energy_eV_per_atom": -3.014, "structure_is_by_analogy": true}, {"formula": "Ac2O3", "space_group": "P-3m1", "share_of_atoms": 0.25, "formation_energy_eV_per_atom": -3.6, "structure_is_from": "the Materials Project"}, {"formula": "BaPuO3", "space_group": "Pnma", "share_of_atoms": 0.25, "formation_energy_eV_per_atom": -3.34, "structure_is_from": "the Materials Project"}], "energy_above_that_mixture_meV_per_atom": -22}, "notes_on_the_results": {"notes": ["Through its 8 O, Ba shares faces with 1 Ac and 1 Pu, edges with 4 Ba, 2 Ac and 2 Pu, and corners with 6 Ba, 1 Ac and 1 Pu. Through its 6 O, Ac shares faces with 2 Ba, edges with 4 Ba, and corners with 2 Ba and 6 Pu. Through its 6 O, Pu shares faces with 2 Ba, edges with 4 Ba, and corners with 2 Ba and 6 Ac.", "Another structure of this formula, one built by analogy with a form of Ba₂LaPuO₆, in space group Fm-3m, lies 103 meV per atom above the crystal."]}, "run_times": {"relaxation_and_ground_state": ["The learned potential PET-OMat, first guess at the structure, which DFT may not use (20 atoms): 13 s on 4 vCPUs (AMD EPYC).", "r²SCAN single point, 3 runs (20 atoms): from 17 s (36 k-points, light settings) to 92 s (36 k-points, spin-polarised) on 4 vCPUs (AMD EPYC), summing to 3.2 min.", "r²SCAN single point, 22 runs (spin-polarised): from 29 s (20 atoms, 36 k-points, light settings) to 5.0 min (40 atoms, 18 k-points, light settings) on 16 vCPUs, summing to 45 min.", "r²SCAN relaxation (20 atoms, 36 k-points, spin-polarised, 6 steps): 2.9 min on 16 vCPUs (Intel Xeon).", "r²SCAN single point with band energies, 3 runs (40 atoms, spin-polarised): from 1.8 min (12 k-points, bands at 9 k-points) to 3.5 min (54 k-points, bands at 46 k-points) on 16 vCPUs (Intel Xeon), summing to 8.2 min.", "r²SCAN+SOC single point with band energies (40 atoms, 12 k-points, bands at 9 k-points): 11 min on 16 vCPUs (AMD EPYC).", "Together these used 18 vCPU-hours."]}}